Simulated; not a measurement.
{"fragment": "Ni(tmeda)", "formula": "NiC6H16N2", "abbreviations": {"tmeda": "tetramethylethylenediamine, C6H16N2"}, "face": "NiAl(100)", "about": "Part of a network of reactions for the thermal atomic layer deposition of NiAl on itself. The slab was cut from the crystal at rev-vdW-DF2's lattice (a = 2.881 Å), and is 8.6 Å thick, with its lowest 57% of atoms held and Al outermost. In rev-vdW-DF2 its surface energy is 26% above that of the lowest face that was tried, (110), at chemical potentials midway between those of the film's equilibria with its two neighbouring solids. In rev-vdW-DF2's tests of this slab with Cl, CO and an adatom, a finer k-mesh than the energies' moved an energy of adsorption by up to 0.02 eV (1.4%), a wider cell (where the site was the same) by 0.007 eV (0.4%), and more held layers by 0.03 eV (1.9%), where the percentages are of those energies' mean size.", "method": "Plane-wave PAW DFT. rev-vdW-DF2 made the structures and vibrations, from starts that learned potentials proposed, and r²SCAN+rVV10, optB88-vdW and RPBE are single points on those structures. optB88-vdW is close kin to rev-vdW-DF2, so their agreement shows little, and RPBE has no dispersion, so it binds large fragments too weakly. A star marks what is adsorbed. Each fragment is alone in its cell on a clean face, where a film that grows is crowded and rough. Energies are electronic, with no zero-point energy unless they say so. The slab is Al48Ni36, with its lowest 48 atoms held, in a cell of 1.00 nm² by 27.5 Å, with a dipole correction. Its k-mesh is 2×2 shifted for structures and 3×3 shifted for energies, which are extrapolated from a Gaussian smearing of 0.2 eV. Each energy had a search for lower electronic states. rev-vdW-DF2's also tested for a magnet, and the other methods have spin only where it found one. Free molecules and solids were relaxed in rev-vdW-DF2 too, in cells and meshes of their own, and each method has one cutoff for them and the slab. Atoms count as bonded within 1.22 times the sum of their covalent radii plus 0.1 Å, and hollows of different stacking aren't told apart. Wavenumbers are with the slab held still, so by the reduced mass the stretch of a bond to one of its atoms is too low, by up to about half where that atom is much the lighter.", "search": "The learned potential PET-MAD relaxed 112 starts, which were made by docking it at random sites. It then tried 96 changes to the lowest. Another learned potential relaxed 144 more starts. DFT relaxed 2 of the proposed structures.", "known_errors": ["Against 9 binding energies of H, O and small molecules on Ru, Rh and Ir, derived from measurements, the mean absolute error was 0.33 eV (29% of the mean size) in rev-vdW-DF2, 0.49 (43%) in r²SCAN+rVV10, 0.33 (29%) in optB88-vdW and 0.29 (25%) in RPBE. In rev-vdW-DF2, all of them were too strong. RPBE's error is mostly that of NH₃ and two alkanes, which it binds too weakly or not at all. In rev-vdW-DF2, 7 differences between them of over 0.2 eV (0.61 on average) were 25% off, and 100% had the right sign. So rev-vdW-DF2 missed our pass mark (0.2 eV and 25%, with differences under 50% off and 85% right in sign). Trends between faces are barely tested. No measured case had a halogen, a precursor or a large ligand, or was on Mo or a compound.", "In all 26 whole reactions that were checked against tabulated enthalpies (of metal halides, carbonyls and RuO₄), all four methods put the way from the gaseous precursor to the film too far uphill, by a mean 1.6 to 1.9 eV a molecule (47% to 57% of the mean size). Their spread doesn't show this error, and how it's shared among the steps is unknown.", "A random 75 early fragments were searched again, about three times as hard and from another seed. In rev-vdW-DF2 that found a state over 0.1 eV lower (3% of a mean formation energy) in 6 of them, by at most 0.8 eV. The larger ones among them had had about 50 to 65 starts on PET-MAD, where later ones have 112."], "formation_energy_eV": {"reaction": "Ni(solid) + 6 CH4(g) + 2 NH3(g) → Ni(tmeda)* + 7 H2(g)", "rev-vdW-DF2": 3.55, "r²SCAN+rVV10": 4.27, "optB88-vdW": 3.37, "RPBE": 6.34, "range": "2.97 eV, 68% of their mean size (0.90 eV without RPBE)", "signs": "agree"}, "in_rev-vdW-DF2": {"bonded": "Ni to 4 Al and 1 Ni; N to 1 Al", "bonds_to_the_slab_Å": {"Ni1–Al(s)": [2.33, 2.35, 2.39, 2.41], "Ni1–Ni(s)": [2.68], "N6–Al(s)": [2.27]}, "own_bonds_Å": {"C2–N6": 1.49, "N6–C7": 1.49, "N6–C11": 1.5, "C11–C14": 1.53, "Ni1–N17": 2.04, "C14–N17": 1.49, "N17–C18": 1.48, "N17–C22": 1.49}, "bader_charge_e": -1.67, "bader_charges_e": {"Ni1": -1.51, "C2": 0.26, "N6": -1.08, "C7": 0.27, "C11": 0.27, "C14": 0.28, "N17": -0.92, "C18": 0.29, "C22": 0.29}, "work_function_eV": {"clean": 4.22, "with_it": 2.63}, "d_band_centre_of_the_bonded_atoms_when_clean_eV": -1.98, "largest_move_of_a_slab_atom_Å": 0.18, "wavenumbers_cm-1": "56 75 78 127 142 149 159 177 202 220 222 251 263 280 293 307 314 340 346 439 451 467 484 513 775 800 845 952 961 993 1004 1048 1055 1078 1086 1115 1132 1164 1170 1208 1219 1264 1293 1334 1372 1380 1388 1405 1409 1414 1417 1418 1422 1426 1436 1438 1438 1445 1455 2859 2861 2866 2872 2887 2900 2909 2930 2960 2981 2993 2996 3006 3010 3036 3048", "poses_and_their_eV_above_it_on_the_structures_mesh": [["Ni to 4 Al and 1 Ni; N to 1 Al", 0.0], ["Ni to 4 Al and 1 Ni; N to 1 Al", 0.02]], "structure_Å": "Ni1 0.00 0.00 1.24; C2 2.27 -4.95 2.86; H3 1.26 -5.21 2.51; H4 3.00 -5.65 2.41; H5 2.31 -5.03 3.96; N6 2.60 -3.56 2.45; C7 3.91 -3.22 3.05; H8 3.85 -3.26 4.15; H9 4.25 -2.23 2.72; H10 4.66 -3.96 2.70; C11 1.51 -2.69 3.01; H12 1.22 -3.12 3.99; H13 0.64 -2.79 2.33; C14 1.88 -1.22 3.19; H15 2.37 -1.08 4.17; H16 2.58 -0.90 2.41; N17 0.71 -0.29 3.12; C18 -0.40 -0.75 3.99; H19 -1.19 0.00 3.97; H20 -0.05 -0.89 5.03; H21 -0.82 -1.69 3.61; C22 1.18 1.03 3.62; H23 0.36 1.76 3.52; H24 2.03 1.37 3.02; H25 1.48 0.94 4.68; Ni(s) -0.12 0.07 -1.44; Al(s) -0.49 2.04 0.08; Al(s) 1.91 0.50 -0.04; Al(s) -2.10 -0.35 0.10; Al(s) 0.19 -1.94 -0.04; Al(s) 2.71 -3.52 0.18"}, "run_times": ["a search for a fragment's poses with the learned potential PET-MAD (109 atoms): 1,053 s on 16 vCPUs (Intel Xeon).", "relaxations with a learned potential, and not DFT (109 atoms): 33 s on one shared H100.", "rev-vdW-DF2 relaxation of a slab, 3 runs (84 to 109 atoms): 53 to 378 s each on 16 vCPUs (AMD EPYC, Intel Xeon).", "rev-vdW-DF2 single point on a slab, with a search for lower electronic states, 3 runs (84 to 109 atoms): 37 to 324 s each on 16 vCPUs (AMD EPYC, Intel Xeon).", "r²SCAN+rVV10 single point on a slab, with a search for lower electronic states, 2 runs (84 to 109 atoms): 130 to 232 s each on 16 vCPUs (AMD EPYC, Intel Xeon).", "optB88-vdW single point on a slab, with a search for lower electronic states, 2 runs (84 to 109 atoms): 43 to 73 s each on 16 vCPUs (AMD EPYC, Intel Xeon).", "RPBE single point on a slab, with a search for lower electronic states, 2 runs (84 to 109 atoms): 44 to 69 s each on 16 vCPUs (Intel Xeon).", "rev-vdW-DF2 force constants of an adsorbate by finite differences in the DFT code, 5 runs (109 atoms): 364 to 1,523 s each on 16 vCPUs (AMD EPYC, Intel Xeon)."]}